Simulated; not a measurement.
{"formula": "ZnV3O8", "space_group": "Iba2", "property": "lattice thermal conductivity", "of": {"temperature_K": 600}, "method": {"name": "the phonons' Boltzmann equation with three-phonon, four-phonon and isotope scattering but none by spins, and wave-like tunnelling between branches, on forces from r²SCAN+U", "program": "The DFT code, phono3py 4.13 and FourPhonon 1.3, with our own scripts for the force constants", "known_error": "In our test of r²SCAN near 300 K on 7 crystals with such strongly damped phonons, it was typically a factor of 1.4 from the measured value, and mostly too low. None of those was a metal or a magnet, or held hydrogen."}, "notes": ["The conductivity is a mean over directions, for the perfect lattice as it is at 0 K, whether or not that survives to this temperature.", "The force constants were fitted to the forces in 70 randomly displaced supercells, with Born charges found by perturbation theory with PBEsol+U, on the crystal as relaxed in that, with a U of 2.4 eV on V.", "The forces are those of the ferromagnetic state that was calculated, at 0 K. Heat that the spins carry is left out, and so is their scattering of phonons. That scattering would lower the lattice's part, above all where the spins are disordered. In our test at 300 K, MnF₂, MnO and MnTe, and NiO and Fe₂O₃ with a U, came out at 0.7 to 1.4 times their measured conductivities, but Cr₂O₃ at 3.4 times.", "The strongest bonds set the cubic forces' share, which says little of a loosely held atom.", "The carriers' medians are weighted by the heat that each mode carries, and that of the free path needn't be the product of the other two. These medians follow whichever modes still carry the heat, so more scattering can raise them.", "Branches are counted from the lowest at each wavevector.", "The phonons' mesh has 90 wavevectors, and a listed mode's share of the heat is that of all its equivalent wavevectors together. The modes nearest Γ also stand for the longer waves that the mesh misses, so their shares, and those of the lowest frequencies, depend on the mesh. The four-phonon rates are sampled at random, so the lifetime and share of a mode that is scattered mostly that way can be far off.", "Tunnelling between branches is in the conductivity, and is left out of the shares of the heat and of the medians.", "The grains' walls are taken to scatter every phonon. The values by axis within one grain have the bulk crystal's tunnelling.", "An element's sites are numbered in the order in which the structure lists them.", "The heat capacity and the diffusivity too are the vibrations' alone.", "Wavevectors q are in the reciprocal axes of the conventional cell.", "The remaining notes are on the crystal's structure and ground state.", "r²SCAN+U can choose the wrong magnetic order, or give one to a crystal that really has none.", "A U can give moments to a compound with one d electron that really has none, as it does the metal SrVO₃, and VO₂, whose ions really pair."], "caution": "Some of these results are doubtful; see the notes after them.", "structure": {"cell": {"a": 9.831, "b": 14.295, "c": 8.417}, "sites": [["Zn", "8c", 0.1723, 0.1561, 0], ["V", "8c", 0.0561, 0.298, 0.6943], ["V", "8c", 0.1591, 0.1505, 0.3836], ["V", "8c", 0.1677, 0.4777, 0.1891], ["O", "8c", 0.0105, 0.1103, 0.4357], ["O", "8c", 0.018, 0.4203, 0.6838], ["O", "8c", 0.0876, 0.2334, 0.2044], ["O", "8c", 0.1449, 0.2624, 0.5316], ["O", "8c", 0.1509, 0.2732, 0.8566], ["O", "8c", 0.2277, 0.4229, 0.0293], ["O", "8c", 0.2247, 0.0814, 0.1997], ["O", "8c", 0.2173, 0.4199, 0.3454]], "relaxed_in": "r²SCAN+U (U = 1 eV on V)", "starting_structure": "a measured one from the Crystallography Open Database"}, "values": {"conductivity_W_per_m_K": 1.5, "conductivity_by_axis_W_per_m_K": {"a": 1.4, "b": 1.5, "c": 1.6}, "isotopically_pure_conductivity_W_per_m_K": 1.5, "conductivity_in_100_nm_grains_W_per_m_K": 1.4, "conductivity_by_axis_within_one_100_nm_grain_W_per_m_K": {"a": 1.4, "b": 1.4, "c": 1.5}, "frequency_below_which_heat_is_carried_in_100_nm_grains_cm-1": {"50%": 54, "90%": 341}, "percent_of_heat_by_the_lowest_three_branches_in_100_nm_grains": 66, "lattice_thermal_diffusivity_mm2_per_s": 0.49, "isochoric_heat_capacity_MJ_per_m3_K": 3.04, "heat_carriers": {"median_free_path_nm": 7.3, "median_speed_km_per_s": 3.0, "median_lifetime_ps": 2.6, "percent_of_heat_capacity_that_carries_half_the_heat": 0.41}, "frequency_below_which_heat_is_carried_cm-1": {"50%": 52, "90%": 295}, "percent_of_heat_by_frequency_cm-1": {"0 to 100": 78, "100 to 200": 8, "200 to 300": 4, "300 to 400": 3, "400 to 500": 1, "500 to 600": 0, "600 to 700": 2, "over 700": 4}, "percent_of_heat_by_branch": {"1": 30, "2": 32, "3": 8, "4": 2, "5": 2, "6": 2, "7 to 144": 24}, "modes_that_carry_the_most_heat": [{"branch": 1, "at": "q = (0, 1/3, 1/5)", "equivalent_wavevectors": 4, "frequency_cm-1": 36, "speed_km_per_s": 3.1, "lifetime_ps": 12, "percent_of_heat": 8.1}, {"branch": 2, "at": "q = (0, 1/3, 1/5)", "equivalent_wavevectors": 4, "frequency_cm-1": 37, "speed_km_per_s": 3.3, "lifetime_ps": 6.2, "percent_of_heat": 4.8}, {"branch": 2, "at": "q = (0, 0, 1/5)", "equivalent_wavevectors": 2, "frequency_cm-1": 28, "speed_km_per_s": 3.5, "lifetime_ps": 9.2, "percent_of_heat": 4.6}, {"branch": 1, "at": "q = (0, 1/3, 0)", "equivalent_wavevectors": 2, "frequency_cm-1": 24, "speed_km_per_s": 3.0, "lifetime_ps": 12, "percent_of_heat": 4.2}, {"branch": 2, "at": "q = (1/3, 1/3, 0)", "equivalent_wavevectors": 4, "frequency_cm-1": 45, "speed_km_per_s": 3.1, "lifetime_ps": 4.5, "percent_of_heat": 4.2}, {"branch": 3, "at": "q = (0, 0, 1/5)", "equivalent_wavevectors": 2, "frequency_cm-1": 49, "speed_km_per_s": 6.0, "lifetime_ps": 2.6, "percent_of_heat": 3.7}, {"branch": 2, "at": "q = (1/3, 1/3, 1/5)", "equivalent_wavevectors": 8, "frequency_cm-1": 54, "speed_km_per_s": 3.2, "lifetime_ps": 2.3, "percent_of_heat": 3.6}, {"branch": 1, "at": "q = (0, 0, 1/5)", "equivalent_wavevectors": 2, "frequency_cm-1": 27, "speed_km_per_s": 3.4, "lifetime_ps": 8.0, "percent_of_heat": 3.6}], "heat_capacity_weighted_anharmonic_linewidth_percent_of_frequency": 6.0, "cubic_forces_at_classical_thermal_displacements_percent_of_harmonic": 21, "four_phonon_percent_of_heat_carrying_phonons_scattering": 24, "tunnelling_percent_of_conductivity": 59}, "ground_state": {"method": "r²SCAN+U", "program": "dft", "energy_above_hull_meV_per_atom": 0, "magnetic_order": "ferromagnetic", "kind_of_order_is_decided_in_this_method": false}, "notes_on_the_results": {"notes": ["The conductivity would be 18% higher without four-phonon scattering, and unchanged in the relaxation-time approximation.", "Our own correction for the longest sound waves, which phono3py's mesh samples poorly, gives 7% of the conductivity.", "Tunnelling isn't calculated again for the mean values without four-phonon scattering, with one isotope of each element and in grains, but is held at 0.88 W/(m K).", "By the fitted force constants, the lowest optical mode at Γ is 68 cm⁻¹, with 74% of its kinetic energy on O (35% on O8 and 30% on O6) and 22% on V (16% on V3); and the lowest mode of the waves that double the cell, at q = (1/2, 1/2, 0), is 43 cm⁻¹, with 63% of its kinetic energy on O (25% on O8 and 22% on O6), 26% on V (10% on V3) and 11% on Zn.", "At 600 K its phonons are strongly damped. Heat then also shifts their frequencies, which is left out, and can change the value by a third or more.", "A separate calculation of its harmonic spectrum, by frozen waves, found no imaginary mode at its own wavevectors.", "The remaining notes are on the crystal's structure and ground state.", "The magnetic order is undecided, since the lowest states are too close to rank with confidence.", "The gap depends on the order: in r²SCAN+U and on the same k-points, another state, with opposed spins and no net moment, has a gap that is 0.06 eV wider."]}, "run_times": {"this_property": ["Drawing of randomly displaced supercells: 6 s on 4 vCPUs (AMD EPYC).", "r²SCAN+U single point, 38 runs (spin-polarised): from 63 s (144 atoms, 4 k-points) to 9.6 min (240 atoms, 4 k-points) on 16 vCPUs, summing to 2.2 h.", "r²SCAN+U single point, 35 runs (spin-polarised): from 5 s (144 atoms, 4 k-points) to 13 s (240 atoms, 2×2×2 k-mesh) on one H100 GPU, summing to 3.9 min.", "r²SCAN+U single point (144 atoms, 4 k-points, spin-polarised): 6.2 min on 4 vCPUs (Intel Xeon Platinum 8259CL).", "PBEsol+U single point, 2 runs (48 atoms, 16 k-points, spin-polarised): 29 to 33 s each on 4 vCPUs (AMD EPYC).", "PBEsol+U single point (48 atoms, 72 k-points, spin-polarised): 46 s on 16 vCPUs (AMD EPYC).", "PBEsol+U search for the lowest filling of the orbitals (48 atoms, 9 k-points, spin-polarised, light settings): 45 s on 4 vCPUs (AMD EPYC).", "PBEsol+U relaxation (48 atoms, 16 k-points, spin-polarised, 7 steps): 39 s on 16 vCPUs (AMD EPYC).", "PBEsol+U single point with band energies, 2 runs (48 atoms, 72 k-points, spin-polarised): 76 s (bands at 20 k-points) and 99 s (bands at 57 k-points) on 16 vCPUs (AMD EPYC).", "PBEsol+U DFPT permittivity and Born charges with their ground state (48 atoms, 48 k-points, 4×4×4 k-mesh for the field's response in a reduced basis, spin-polarised): 13 min on one H100 GPU.", "phono3py and FourPhonon, phonon Boltzmann transport with three-phonon scattering and randomly sampled four-phonon processes, after a fit of force constants to given forces (48 atoms, 90 three-phonon q-points): 22 min on 16 vCPUs (AMD EPYC).", "Together these used 43 vCPU-hours and 17 min of an H100."]}}